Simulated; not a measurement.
{"formula": "FePd4Pt4", "space_group": "I4/mmm", "property": "magnetic ground state among collinear orders", "method": {"name": "r²SCAN", "program": "dft", "known_error": "On metals of V to Ni other than oxides and halides in our tests, it told rightly whether a magnet has a net moment or is an antiferromagnet in 82 of 96, made strong magnets' net moments 14% too large on average, and gave moments to 13 of 22 that have no magnetic order. Its competing phases and elements may have used any of our builds. Put on one zero, their energies agreed within 0.13 meV per atom in nine of ten, but about one magnetic run in fifty ended in another state."}, "notes": ["The moments are spins alone, and a site's is that within a sphere whose radius is about 0.4 of its atom's shortest bond.", "The values with spin–orbit coupling rest on a further run, with no atom moved and the spins started along c. All the others leave it out.", "Moments that are too large can reverse the polarisation's sign, as they do in iron.", "r²SCAN puts the magnetic metals Cr, Fe and Co too low in energy beside many of their compounds, so one that has been made can seem unstable, most of all where that element is among its competing phases.", "In our tests r²SCAN made most magnetic metals' net moments too large, a few by over half. A weak moment can be several times too large, and even a large one may not be real."], "caution": "Some of these results are doubtful; see the notes after them.", "structure": {"cell": {"a": 8.285, "c": 3.899}, "sites": [["Fe", "2a", 0, 0, 0], ["Pd", "8i", 0.3293, 0, 0], ["Pt", "8h", 0.3372, 0.3372, 0]], "relaxed_in": "r²SCAN", "starting_structure": "a calculated one, made by putting other elements into a structure from the Materials Project or the Crystallography Open Database and relaxing it with the learned potential PET-OMat"}, "values": {"magnetic_order": "ferromagnetic", "kind_of_order_is_decided_in_this_method": true, "net_moment_μB_per_formula_unit": 6.76, "magnetisation_T": 0.59, "site_moments_μB": {"Fe": 3.56, "Pd": 0.4, "Pt": 0.46}, "spin_polarisation_at_fermi_level_percent": -33, "with_spin_orbit": {"sizes_of_spin_moments_μB": {"Fe": 3.54, "Pd": 0.29, "Pt": 0.33}, "net_spin_moment_μB_per_formula_unit": 5.79}, "without_it_on_the_same_k_points": {"sizes_of_spin_moments_μB": {"Fe": 3.55, "Pd": 0.32, "Pt": 0.37}, "net_spin_moment_μB_per_formula_unit": 6.07}, "list_of_orders": [{"order": "parallel spins", "energy_meV_per_magnetic_atom": 0}, {"order": "spins opposed in none of the Fe–Fe pairs at 3.90 Å and 1/4 at 6.17 Å", "energy_meV_per_magnetic_atom": 59}, {"order": "spins opposed in none of the Fe–Fe pairs at 3.90 Å and half at 6.17 Å", "energy_meV_per_magnetic_atom": 102}, {"order": "spins opposed in none of the Fe–Fe pairs at 3.90 Å and all at 6.17 Å", "energy_meV_per_magnetic_atom": 120}, {"order": "spins opposed in all of the Fe–Fe pairs at 3.90 Å and half at 6.17 Å", "energy_meV_per_magnetic_atom": 166}]}, "ground_state": {"method": "r²SCAN", "program": "dft", "energy_above_hull_meV_per_atom": 9}, "notes_on_the_results": {"notes": ["By their coarse meshes of k-points, the list's energies can be several meV off.", "The polarisation is averaged over about 0.1 eV, and is negative since it favours the minority spin.", "This is the lowest state found from seven collinear starts. The list's distances and energies, per Fe, are from rougher runs with fewer k-points, on the structure relaxed from parallel spins. With the two compared states relaxed and with the full k-points, the best other state of short period (spins opposed in none of the pairs at 3.90 Å and half at 6.17 Å) lies 100 meV per Fe higher. An order that turns over less often, as with two layers up and two down, or unevenly, as with one spin in four, lies closer to parallel spins, at +59 meV per Fe in the rougher runs, but isn't counted as the best other state. The list leaves out the state without moments, which lies at +2479."]}}